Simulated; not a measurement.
{"material": "amorphous SiO₂/largely crystalline HfO₂ with an oxide layer of 50% Lu and 50% Sc", "family": "dipole layers between amorphous silica and largely crystalline hafnia", "design": {"dopant": "Sc", "codopant": "Lu", "share": 50}, "added_cations_1e14_per_cm2": {"Lu": 3.63, "Sc": 3.63}, "method": "Learned potentials made this structure. NEP89 quenched the two films, and PET-MAD relaxed them, and then, with every mass set to 25 u, melted the middle of the stack at 5000 K, held it at 3200 K for 4.5 ps, cooled it to 1400 K in 9 ps and then to 100 K, and relaxed it. r²SCAN at 500 eV (PAW, Γ point, dipole correction) then relaxed it for up to 12 steps, towards 0.12 eV/Å. Atoms tagged 0 stayed where the potentials put them, and those tagged 2 moved as one body. The undoped stacks' and crystalline oxides' values were calculated beforehand in the DFT code, with the same PAW files. A threshold shift is the vacuum step of a blank, which is the same stack with a layer of HfO₂, less this stack's.", "check_against_measurements": "This method missed its check: for six elements, differences between mean shifts were 0.32 V off, where 0.25 was allowed and predicting no change gives 0.44. That supports a large change's direction, and not its size. The other quantities are unchecked. No measured shift was compared for Lu. Measured with Sc alone, in other stacks: −0.05 V for a whole film of its oxide, with fixed charge taken out (Adachi et al., ECS Transactions 11(4), 157, 2007).", "limits": "There is no silicon channel, gate metal or fixed charge, and the layer was put at the interface by hand. The potentials have no explicit long-range electrostatics. PET-MAD's energies favour large dipoles more than r²SCAN's do, so it probably exaggerates differences between layers. The slab's free faces can set its gap. The melt's height is fixed by an assumed volume for each oxide, which the added thickness mostly repeats.", "note": "This is one small glass. Its step scatters from glass to glass by 0.6 to 1.2 V, depending on the layer, so only the mean of many is a prediction. A state's shares are as the DFT code divides it among the atoms, and another division would give other shares.", "zero_of_the_shifts": "The blank only adds HfO₂ to HfO₂, which should shift nothing, yet its vacuum step lies 0.26 ± 0.05 V from that of the stack with no layer, for an unknown cause. So the zero of these shifts is unsure by about that much, and those from the blank were mostly more negative than the measured ones. This layer's mean shift is negative from the blank and positive from the stack with no layer, so the calculation doesn't show which way it moves a threshold.", "threshold_shift_of_all_cells_V": {"mean": -0.151, "standard_error": 0.079, "cells": 128, "mean_from_the_stack_with_no_layer": 0.113}, "r2SCAN": {"vacuum_step_hafnia_less_silica_eV": -3.075, "slab_gap_eV": 3.07, "highest_filled_state_shares": {"O": 0.94, "Si": 0.02, "Hf": 0.0, "Sc": 0.01, "Lu": 0.02}, "lowest_empty_state_shares": {"O": 0.39, "Si": 0.0, "Hf": 0.61, "Sc": 0.0, "Lu": 0.0}, "threshold_shift_V": 1.482, "largest_force_left_eV_per_angstrom": 0.087, "dopants": {"Lu": {"effective_coordination_number": 5.26, "oxygen_bond_angstrom": 2.204, "share_of_its_oxygens_on_Si": 0.57, "share_of_its_oxygens_on_Hf": 0.52}, "Sc": {"effective_coordination_number": 4.01, "oxygen_bond_angstrom": 2.029, "share_of_its_oxygens_on_Si": 0.75, "share_of_its_oxygens_on_Hf": 0.25}}, "Si_O_Si_bridges": 37, "oxygens_on_one_Si": 22, "O_O_bonds": 0}, "structure_from_the_learned_potentials": {"cell_angstrom": [10.5, 10.5, 29.0], "elements": "O O O Si O O Si O O Si Si Si O O Si Si O Si O Si O Si Si Si O O Si O Si O O O Si Si O O Si O O Si O O Si O O O O O O O O O O Si O Si Si O O Si O O O O O O O O Si O O O O O O O Hf Hf Hf Hf Hf Hf O Hf O Hf O O O O Hf O Hf O O O Hf O O Hf O O O O O O Hf Hf O O O O Hf Hf O O O O O O O O O O Hf O O O O O Hf Hf Hf Hf O Hf O Hf O O O O O Hf O Sc O O O Sc O O O Lu O O O Sc Lu Lu Lu Sc O O", "tags": "10010000100000111011110111110010001010000100001011110011000110000111010121122221211111121222112222112211111121212121211121222121221122221212122111111111111111111111", "positions_angstrom": [[7.914, 2.559, 14.087], [1.394, 6.51, 7.475], [8.62, 4.161, 5.218], [9.224, 6.462, 10.342], [8.257, 10.079, 8.757], [5.277, 7.773, 5.689], [3.845, 8.242, 6.257], [9.301, 0.424, 6.656], [5.086, 8.769, 9.728], [4.896, 7.31, 8.968], [1.675, 0.043, 8.843], [8.517, 4.153, 8.345], [9.757, 8.275, 7.389], [2.667, 0.768, 7.806], [8.262, 9.366, 10.276], [7.162, 2.906, 11.022], [6.066, 1.954, 11.92], [6.628, 7.547, 6.543], [4.576, 6.257, 10.149], [4.514, 1.582, 11.548], [4.168, 2.042, 10.042], [4.642, 8.236, 16.711], [4.367, 3.67, 6.26], [5.341, 9.219, 11.231], [8.192, 7.744, 10.171], [8.157, 5.962, 14.529], [9.596, 5.724, 15.239], [9.397, 9.913, 11.289], [2.022, 5.938, 6.092], [6.277, 7.185, 8.11], [4.471, 10.475, 11.764], [3.202, 4.806, 6.126], [3.911, 0.792, 6.795], [8.727, 9.536, 7.307], [6.534, 2.796, 9.512], [3.847, 7.892, 7.861], [9.384, 0.14, 15.14], [3.892, 2.138, 5.837], [4.679, 3.568, 7.849], [0.535, 7.675, 8.195], [0.061, 2.708, 6.386], [9.749, 6.29, 11.835], [7.195, 4.681, 5.888], [7.486, 8.92, 6.475], [1.434, 8.998, 8.439], [0.747, 5.16, 5.375], [1.122, 8.748, 13.381], [3.81, 9.864, 6.015], [0.06, 6.982, 9.554], [8.501, 2.069, 11.208], [4.246, 6.98, 17.714], [3.543, 2.348, 12.586], [7.202, 4.192, 7.426], [10.064, 4.243, 6.037], [7.151, 4.316, 11.742], [4.292, 6.499, 11.826], [5.148, 2.332, 8.778], [7.341, 6.294, 5.827], [0.371, 0.977, 8.642], [3.26, 1.792, 14.093], [1.98, 0.069, 10.412], [2.702, 7.331, 5.503], [9.688, 4.899, 7.488], [8.979, 2.593, 8.462], [5.714, 4.137, 5.41], [5.026, 7.958, 12.17], [4.649, 1.332, 14.798], [8.542, 5.12, 9.658], [9.943, 1.676, 7.51], [5.022, 5.504, 12.852], [5.21, 1.019, 7.791], [3.394, 8.684, 15.846], [9.903, 0.76, 23.783], [3.016, 6.922, 19.937], [6.277, 1.777, 19.836], [1.154, 3.153, 21.767], [2.906, 4.571, 22.248], [1.154, 1.908, 23.354], [8.159, 7.153, 23.358], [9.961, 5.359, 18.197], [6.406, 4.572, 22.247], [7.948, 3.054, 19.669], [6.916, 9.779, 11.226], [8.038, 8.152, 19.707], [1.217, 6.538, 18.183], [1.179, 8.033, 19.664], [6.419, 7.068, 19.587], [8.165, 8.402, 21.775], [1.947, 0.704, 16.453], [1.155, 5.681, 21.967], [9.906, 9.817, 22.261], [1.157, 8.402, 21.774], [1.288, 2.959, 19.725], [0.633, 1.505, 18.545], [9.91, 8.449, 23.737], [2.905, 8.451, 23.731], [8.155, 1.906, 23.353], [2.903, 3.203, 23.723], [2.708, 6.524, 12.03], [7.988, 3.037, 15.921], [9.904, 3.202, 23.728], [4.654, 0.432, 21.964], [8.434, 1.182, 18.86], [9.609, 6.86, 19.517], [10.185, 9.514, 16.028], [2.93, 9.427, 20.106], [4.711, 8.09, 19.688], [4.867, 2.67, 16.265], [4.657, 5.685, 21.959], [9.287, 6.59, 16.669], [6.403, 3.202, 23.718], [1.26, 4.06, 17.954], [2.903, 9.819, 22.257], [6.5, 0.416, 18.395], [2.91, 6.008, 23.776], [4.62, 1.469, 17.998], [8.157, 0.429, 21.968], [9.933, 4.07, 20.031], [2.896, 4.338, 20.09], [2.925, 1.808, 19.878], [2.905, 0.762, 23.779], [6.341, 4.224, 20.12], [1.153, 0.43, 21.97], [4.652, 3.159, 21.764], [6.404, 9.82, 22.256], [4.864, 9.372, 17.973], [6.407, 6.009, 23.775], [8.047, 9.228, 17.877], [8.161, 3.153, 21.766], [8.158, 5.682, 21.964], [9.929, 10.423, 18.076], [4.629, 2.958, 19.609], [4.653, 1.908, 23.348], [4.658, 7.155, 23.354], [9.906, 6.007, 23.78], [9.906, 4.568, 22.252], [8.35, 4.033, 17.963], [1.157, 7.154, 23.359], [4.21, 4.001, 17.84], [6.408, 8.451, 23.728], [9.878, 9.473, 20.013], [4.656, 8.407, 21.772], [6.402, 0.762, 23.777], [2.948, 5.564, 18.413], [9.842, 4.182, 15.849], [6.688, 4.798, 13.53], [6.726, 1.707, 16.778], [6.413, 9.595, 20.099], [9.953, 0.662, 13.742], [1.782, 9.585, 15.154], [7.96, 9.916, 14.84], [2.152, 0.644, 13.844], [2.843, 2.981, 15.199], [0.843, 10.407, 12.133], [6.175, 3.97, 15.532], [6.067, 7.985, 16.039], [0.448, 6.163, 14.555], [0.924, 6.854, 12.757], [7.966, 0.798, 12.707], [1.001, 2.575, 16.305], [2.817, 0.245, 18.353], [7.961, 8.162, 15.924], [1.154, 9.29, 18.179], [9.475, 1.39, 16.259]]}, "structure_after_r2SCAN": {"cell_angstrom": [10.5, 10.5, 29.0], "elements": "O O O Si O O Si O O Si Si Si O O Si Si O Si O Si O Si Si Si O O Si O Si O O O Si Si O O Si O O Si O O Si O O O O O O O O O O Si O Si Si O O Si O O O O O O O O Si O O O O O O O Hf Hf Hf Hf Hf Hf O Hf O Hf O O O O Hf O Hf O O O Hf O O Hf O O O O O O Hf Hf O O O O Hf Hf O O O O O O O O O O Hf O O O O O Hf Hf Hf Hf O Hf O Hf O O O O O Hf O Sc O O O Sc O O O Lu O O O Sc Lu Lu Lu Sc O O", "tags": "10010000100000111011110111110010001010000100001011110011000110000111010121122221211111121222112222112211111121212121211121222121221122221212122111111111111111111111", "positions_angstrom": [[7.788, 2.372, 14.045], [1.394, 6.51, 7.475], [8.62, 4.161, 5.218], [9.188, 6.442, 10.314], [8.257, 10.079, 8.757], [5.277, 7.773, 5.689], [3.845, 8.242, 6.257], [9.301, 0.424, 6.656], [5.049, 8.76, 9.731], [4.896, 7.31, 8.968], [1.675, 0.043, 8.843], [8.517, 4.153, 8.345], [9.757, 8.275, 7.389], [2.667, 0.768, 7.806], [8.196, 9.319, 10.233], [7.117, 2.887, 11.03], [5.98, 1.977, 11.93], [6.628, 7.547, 6.543], [4.577, 6.239, 10.137], [4.449, 1.541, 11.518], [4.14, 2.033, 10.023], [4.348, 7.76, 16.602], [4.367, 3.67, 6.26], [5.288, 9.169, 11.238], [8.139, 7.705, 10.148], [7.965, 5.816, 14.501], [9.395, 5.446, 15.207], [9.322, 9.863, 11.249], [2.022, 5.938, 6.092], [6.277, 7.185, 8.11], [4.445, 10.44, 11.76], [3.202, 4.806, 6.126], [3.911, 0.792, 6.795], [8.727, 9.536, 7.307], [6.521, 2.794, 9.52], [3.847, 7.892, 7.861], [9.154, -0.249, 15.082], [3.892, 2.138, 5.837], [4.679, 3.568, 7.849], [0.535, 7.675, 8.195], [0.061, 2.708, 6.386], [9.676, 6.224, 11.815], [7.195, 4.681, 5.888], [7.486, 8.92, 6.475], [1.434, 8.998, 8.439], [0.747, 5.16, 5.375], [0.969, 8.488, 13.283], [3.81, 9.864, 6.015], [0.034, 6.992, 9.562], [8.439, 2.023, 11.206], [3.921, 6.502, 17.589], [3.408, 2.215, 12.563], [7.202, 4.192, 7.426], [10.064, 4.243, 6.037], [7.148, 4.288, 11.772], [4.243, 6.437, 11.79], [5.148, 2.332, 8.778], [7.341, 6.294, 5.827], [0.371, 0.977, 8.642], [3.109, 1.526, 14.002], [1.977, 0.043, 10.417], [2.702, 7.331, 5.503], [9.688, 4.899, 7.488], [8.979, 2.593, 8.462], [5.714, 4.137, 5.41], [4.95, 7.906, 12.171], [4.474, 1.008, 14.699], [8.516, 5.094, 9.665], [9.943, 1.676, 7.51], [4.938, 5.414, 12.824], [5.21, 1.019, 7.791], [3.109, 8.276, 15.761], [9.584, 0.173, 23.68], [2.742, 6.379, 19.846], [5.978, 1.23, 19.765], [0.834, 2.566, 21.665], [2.587, 3.983, 22.146], [0.834, 1.321, 23.252], [7.84, 6.565, 23.256], [9.669, 4.866, 18.086], [6.086, 3.984, 22.145], [7.651, 2.52, 19.576], [6.862, 9.722, 11.21], [7.734, 7.627, 19.577], [0.927, 6.004, 18.12], [0.879, 7.509, 19.555], [6.116, 6.54, 19.465], [7.846, 7.815, 21.673], [1.667, 0.32, 16.394], [0.836, 5.094, 21.865], [9.587, 9.23, 22.158], [0.838, 7.815, 21.672], [0.979, 2.43, 19.617], [0.32, 0.936, 18.544], [9.59, 7.862, 23.635], [2.586, 7.864, 23.628], [7.836, 1.318, 23.25], [2.584, 2.616, 23.621], [2.656, 6.419, 11.976], [7.745, 2.652, 15.917], [9.585, 2.614, 23.626], [4.335, -0.155, 21.862], [8.135, 0.668, 18.785], [9.301, 6.33, 19.442], [9.952, 9.108, 15.933], [2.617, 8.883, 20.008], [4.42, 7.56, 19.571], [4.662, 2.264, 16.229], [4.338, 5.098, 21.857], [9.05, 6.237, 16.659], [6.083, 2.615, 23.616], [0.981, 3.521, 17.845], [2.584, 9.232, 22.155], [6.212, -0.091, 18.292], [2.591, 5.421, 23.674], [4.347, 0.967, 17.895], [7.838, -0.158, 21.866], [9.631, 3.526, 19.945], [2.586, 3.804, 20.001], [2.627, 1.28, 19.773], [2.585, 0.175, 23.677], [6.03, 3.672, 20.028], [0.833, -0.157, 21.868], [4.333, 2.571, 21.662], [6.085, 9.232, 22.154], [4.584, 8.87, 17.879], [6.087, 5.421, 23.673], [7.744, 8.743, 17.77], [7.841, 2.566, 21.664], [7.838, 5.094, 21.862], [9.635, 9.914, 17.991], [4.33, 2.411, 19.52], [4.334, 1.321, 23.246], [4.339, 6.568, 23.252], [9.586, 5.42, 23.678], [9.587, 3.981, 22.15], [8.047, 3.57, 17.901], [0.837, 6.566, 23.257], [3.952, 3.517, 17.788], [6.088, 7.863, 23.626], [9.568, 8.929, 19.924], [4.337, 7.82, 21.67], [6.083, 0.175, 23.675], [2.665, 5.049, 18.326], [9.569, 3.89, 15.825], [6.504, 4.568, 13.536], [6.477, 1.29, 16.733], [6.105, 9.057, 20.005], [9.831, 0.376, 13.775], [1.561, 9.257, 15.046], [7.739, 9.554, 14.727], [1.994, 0.397, 13.772], [2.651, 2.639, 15.163], [0.765, 10.197, 12.054], [5.965, 3.608, 15.533], [5.768, 7.525, 15.913], [0.262, 5.852, 14.535], [0.861, 6.578, 12.746], [7.911, 0.694, 12.636], [0.751, 2.161, 16.115], [2.529, -0.262, 18.258], [7.663, 7.726, 15.725], [0.856, 8.765, 18.079], [9.197, 0.981, 16.225]]}, "run_times": ["melt and quench of 2 cells with the learned potential PET-MAD, 64 runs (164 atoms): 2,068 to 5,318 s each on 4 vCPUs (AMD EPYC, Intel Xeon).", "r²SCAN relaxation, 128 runs (164 atoms): 130 to 958 s each on 16 vCPUs (AMD EPYC, Intel Xeon).", "HSE06 single point, 4 runs (164 atoms): 495 to 709 s each on 16 vCPUs (AMD EPYC)."]}